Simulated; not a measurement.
{"formula": "La3Ga2AlO9", "space_group": "P-3m1", "property": "electric field gradients and quadrupole couplings", "method": {"name": "r²SCAN", "program": "dft", "known_error": "In our tests on 74 crystals, 83 quadrupole couplings of various elements lay typically 10% from the measured ones, and within 25% four times in five, though small ones can be far off."}, "notes": ["The gradients are for atoms at rest. Vzz is the tensor's principal value of largest size. A coupling is the size of eQVzz/h, for the isotope's tabulated quadrupole moment Q (Stone, IAEA, INDC(NDS)-0833, 2021). A site's number counts its element's sites in the structure's order.", "The remaining notes are on the crystal's structure and ground state.", "The gap in r²SCAN is typically 20 to 30% too narrow, by our tests."], "structure": {"cell": {"a": 5.44, "c": 6.664}, "sites": [["La", "1a", 0, 0, 0], ["La", "2d", "1/3", "2/3", 0.3326], ["Ga", "2d", "1/3", "2/3", 0.8289], ["Al", "1b", 0, 0, 0.5], ["O", "3e", 0.5, 0, 0], ["O", "6i", 0.1635, 0.8365, 0.6626]], "relaxed_in": "r²SCAN", "starting_structure": "a calculated one from the Alexandria database"}, "values": {"sites": {"La1": {"Vzz_1e21_V_per_m2": -0.34, "asymmetry": 0.0, "isotope": "139La", "quadrupole_coupling_size_MHz": 1.7, "highest_NQR_line_MHz": 0.365}, "La2": {"Vzz_1e21_V_per_m2": 0.22, "asymmetry": 0.0, "isotope": "139La", "quadrupole_coupling_size_MHz": 1.07, "highest_NQR_line_MHz": 0.23}, "Ga": {"Vzz_1e21_V_per_m2": -0.095, "asymmetry": 0.0, "isotope": "69Ga", "quadrupole_coupling_size_MHz": 0.392, "highest_NQR_line_MHz": 0.196}, "Al": {"Vzz_1e21_V_per_m2": 0.061, "asymmetry": 0.0, "Vzz_axis": "along c", "isotope": "27Al", "quadrupole_coupling_size_MHz": 0.216, "highest_NQR_line_MHz": 0.065}, "O1": {"Vzz_1e21_V_per_m2": 4.15, "asymmetry": 0.02, "isotope": "17O", "quadrupole_coupling_size_MHz": 2.57, "highest_NQR_line_MHz": 0.77}, "O2": {"Vzz_1e21_V_per_m2": 2.87, "asymmetry": 0.01, "isotope": "17O", "quadrupole_coupling_size_MHz": 1.78, "highest_NQR_line_MHz": 0.533}}}, "ground_state": {"method": "r²SCAN", "program": "dft", "energy_above_hull_meV_per_atom": 27, "magnetic_order": "none"}, "notes_on_the_results": {"notes": ["By Löwdin's projections, Al's p orbital along the axis of Vzz holds 0.46 electrons, and the two across it 0.46 each on average. These counts move charge from anions to cations, so they compare only between sites with like neighbours, and to about 0.03 electron. In our tests an imbalance of under 0.2 electron followed the gradient poorly."]}, "run_times": {"this_property": ["r²SCAN single point with electric field gradients (15 atoms, 288 k-points): 12 s on 4 vCPUs (AMD EPYC).", "r²SCAN single point (15 atoms, 288 k-points): 18 s on 4 vCPUs (AMD EPYC).", "Together these used 2.0 vCPU-minutes."]}}